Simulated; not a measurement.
{"formula": "LaMg2GaSi", "space_group": "I4mm", "property": "plasma frequency and Fermi velocity", "method": {"name": "r²SCAN", "program": "The DFT code and BoltzTraP2 26.3.1", "known_error": "In our tests on 28 metals, its plasma frequencies missed the measured ones by 13% in the median and were mostly too high, most of all in the magnets Fe and FeSn, at 1.7 and 2.6 times the measured."}, "notes": ["BoltzTraP2 interpolated the bands from 444 irreducible k-points. The sums over the Fermi surface are at 300 K, without spin–orbit coupling. The plasma frequency is Drude's, unscreened. All electrons are taken to have one mean free path λ, which isn't calculated. Correlations that make electrons heavier are left out.", "These are the figures of the magnetic order that is given, and can change much with that order."], "caution": "The crystal's structure or ground state is in some doubt; see the notes after the results.", "structure": {"cell": {"a": 4.388, "c": 11.523}, "sites": [["La", "2a", 0, 0, 0], ["Mg", "4b", 0, 0.5, 0.2461], ["Ga", "2a", 0, 0, 0.3889], ["Si", "2a", 0, 0, 0.601]], "relaxed_in": "r²SCAN", "starting_structure": "a calculated one from the Open Quantum Materials Database"}, "values": {"plasma_frequency_eV": 3.63, "rms_fermi_velocity_1e5_m_per_s": 5.42, "resistivity_times_mean_free_path_1e-16_ohm_m2": 22.2, "lowest_plasma_frequency_eV": 3.18, "highest_plasma_frequency_eV": 4.38, "resistivity_times_mean_free_path_along_best_axis_1e-16_ohm_m2": 15.3, "resistivity_times_mean_free_path_along_worst_axis_1e-16_ohm_m2": 28.8, "spin_polarisation_of_current_percent": 21}, "ground_state": {"method": "r²SCAN", "program": "dft", "energy_above_hull_meV_per_atom": 15, "magnetic_order": "ferromagnetic"}, "notes_on_the_results": {"notes": ["The plasma frequency is 3.18 eV in the ab plane and 4.38 along c, with a root mean square of 3.63.", "The resistivity times λ is 28.8 × 10⁻¹⁶ Ω m² in the ab plane and 15.3 along c, with a harmonic mean of 22.2.", "The mean plasma frequency is 2.82 eV for the majority spin and 2.28 eV for the minority spin, which add in squares. In these sums the two spins have 0.19 and 0.19 states per eV and atom, with root-mean-square velocities of 5.94 and 4.84 × 10⁵ m/s. With one relaxation time, the current's spin polarisation is 21%, in favour of the majority spin.", "The remaining notes are on the crystal's structure and ground state.", "DFT often gives a metal weak moments that the real one lacks, so this one's may not be real."]}, "run_times": {"this_property": ["r²SCAN single point with band energies (5 atoms, 864 k-points, bands at 87 k-points, spin-polarised): 30 s on 4 vCPUs (AMD EPYC).", "r²SCAN single point with band energies, 4 runs (5 atoms, 864 k-points, spin-polarised): from 15 s (bands at 180 k-points) to 22 s (bands at 320 k-points) on 16 vCPUs (AMD EPYC), summing to 72 s.", "BoltzTraP2, band interpolation and Boltzmann transport, 3 runs (5 atoms, 9 bands): from 6 s (180 irreducible k-points) to 9 s (87 irreducible k-points) on 4 vCPUs (AMD EPYC), summing to 23 s.", "Together these used 23 vCPU-minutes."]}}